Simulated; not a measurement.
{"formula": "Sr3W2O9", "space_group": "R-3c", "property": "phonon spectrum", "method": {"name": "harmonic phonons by finite displacements in r²SCAN", "program": "Our DFT code for the forces and phonopy 4.13 for the interpolation, with our own scripts for the force constants and sums", "known_error": "In our tests of r²SCAN, 11 of 136 crystals with a measured structure had an imaginary mode, and in 7 crystals whose lowest mode was at 20i to 73i cm⁻¹, VASP's lay within 9 cm⁻¹ of it."}, "notes": ["The force constants are from frozen waves at 4 distinct wavevectors, on a superlattice that is at least 14 Å across.", "The LO–TO splitting is from Born charges and ε∞ found by perturbation theory in our DFT code with r²SCAN.", "The zone's boundary is listed only where a wave doubles the cell.", "The dispersion's lines are in the reciprocal axes of the conventional cell, and run from Γ up to the wave that doubles the primitive cell. A point with * is interpolated, which is least sure for the lowest branches, and can make a real mode imaginary. At ζ = 0 the longitudinal modes have their shift for that direction.", "A negative frequency is an imaginary one.", "Wavevectors q are in the reciprocal axes of the conventional cell.", "The values leave out spin–orbit coupling.", "The remaining notes are on the crystal's structure and ground state.", "In a wide-gap oxide of Ti, V, Nb, Ta, Mo or W, the gap in r²SCAN is typically 0 to 15% below the measured edge of absorption, by our tests."], "caution": "Some of these results are doubtful; see the notes after them.", "structure": {"cell": {"a": 9.769, "c": 13.559}, "sites": [["Sr", "18e", 0.3253, 0, 0.25], ["W", "12c", 0, 0, 0.1424], ["O", "18e", 0.8493, 0, 0.25], ["O", "36f", 0.005, 0.1706, 0.4132]], "relaxed_in": "r²SCAN", "starting_structure": "a calculated one from the Materials Project"}, "values": {"has_imaginary_modes": true, "most_imaginary_frequency_cm-1": -106, "most_imaginary_at": "Γ", "highest_frequency_cm-1": 881, "optical_frequencies_at_gamma_cm-1": [-106, 53, 58, 58, 59, 59, 70, 72, 72, 75, 75, 99, 101, 101, 104, 105, 111, 111, 123, 123, 125, 125, 128, 137, 142, 142, 144, 152, 152, 182, 183, 183, 210, 214, 214, 214, 229, 238, 248, 248, 257, 294, 297, 297, 323, 323, 325, 330, 330, 340, 340, 384, 393, 403, 403, 426, 426, 500, 500, 505, 505, 508, 508, 517, 517, 522, 547, 588, 606, 748, 748, 764, 764, 799, 799, 812, 812, 841, 846, 875, 881], "frequencies_at_zone_boundary_cm-1": {"q = (0, 1/2, 1)": [-37, 33, 48, 53, 54, 55, 60, 61, 73, 78, 79, 88, 88, 90, 91, 97, 97, 97, 97, 111, 115, 116, 123, 125, 126, 130, 132, 133, 134, 141, 149, 153, 163, 172, 177, 193, 212, 220, 220, 228, 230, 241, 245, 266, 293, 306, 306, 311, 313, 325, 335, 347, 349, 363, 390, 393, 398, 403, 416, 430, 496, 501, 504, 505, 506, 510, 515, 521, 547, 587, 597, 600, 747, 763, 772, 776, 776, 797, 815, 845, 852, 863, 874, 876], "q = (1/2, 0, 1/2)": [40, 40, 45, 45, 47, 47, 61, 61, 68, 68, 72, 72, 83, 83, 90, 90, 97, 97, 103, 103, 107, 107, 116, 116, 124, 124, 139, 139, 147, 147, 159, 159, 172, 172, 200, 200, 221, 221, 228, 228, 231, 231, 241, 241, 304, 304, 319, 319, 320, 320, 340, 340, 347, 347, 391, 391, 415, 415, 428, 428, 496, 496, 505, 505, 511, 511, 514, 514, 560, 560, 595, 595, 753, 753, 770, 770, 797, 797, 824, 824, 860, 860, 876, 876], "q = (0, 0, 3/2)": [49, 49, 52, 52, 52, 52, 74, 74, 74, 74, 89, 89, 89, 89, 90, 90, 100, 100, 118, 118, 118, 118, 124, 124, 124, 124, 124, 124, 129, 129, 142, 142, 142, 142, 162, 162, 222, 222, 232, 232, 232, 232, 270, 270, 309, 309, 309, 309, 315, 315, 342, 342, 342, 342, 396, 396, 414, 414, 414, 414, 501, 501, 501, 501, 513, 513, 513, 513, 555, 555, 618, 618, 753, 753, 753, 753, 820, 820, 820, 820, 856, 856, 874, 874]}, "dispersion_cm-1": {"(ζ, 0, 0)": {"ζ = 0": [-106, 0, 0, 0, 53, 58, 58, 59, 59, 70, 72, 72, 75, 75, 99, 101, 101, 104, 105, 111, 123, 123, 124, 125, 128, 137, 142, 142, 144, 152, 152, 182, 183, 183, 190, 210, 214, 214, 214, 229, 238, 248, 255, 257, 294, 297, 297, 323, 323, 325, 330, 333, 340, 350, 384, 393, 403, 426, 426, 454, 500, 503, 505, 505, 508, 515, 517, 517, 522, 547, 588, 606, 748, 748, 764, 799, 799, 802, 812, 841, 846, 856, 875, 881], "ζ = 3/4*": [-39, 33, 47, 50, 55, 61, 63, 64, 72, 75, 76, 81, 87, 89, 94, 96, 97, 98, 101, 106, 108, 114, 118, 120, 121, 124, 128, 132, 144, 145, 151, 155, 164, 170, 178, 182, 212, 218, 218, 230, 244, 246, 250, 268, 295, 302, 310, 310, 314, 325, 332, 335, 355, 357, 393, 393, 403, 414, 416, 428, 496, 499, 501, 507, 509, 512, 513, 517, 541, 577, 605, 614, 752, 752, 755, 773, 792, 808, 813, 840, 852, 862, 874, 876], "ζ = 3/2": [-37, 33, 48, 53, 54, 55, 60, 61, 73, 78, 79, 88, 88, 90, 91, 97, 97, 97, 97, 111, 115, 116, 123, 125, 126, 130, 132, 133, 134, 141, 149, 153, 163, 172, 177, 193, 212, 220, 220, 228, 230, 241, 245, 266, 293, 306, 306, 311, 313, 325, 335, 347, 349, 363, 390, 393, 398, 403, 416, 430, 496, 501, 504, 505, 506, 510, 515, 521, 547, 587, 597, 600, 747, 763, 772, 776, 776, 797, 815, 845, 852, 863, 874, 876]}, "(ζ, ζ, 0)": {"ζ = 0": [-106, 0, 0, 0, 53, 58, 58, 59, 59, 70, 72, 72, 75, 75, 99, 101, 101, 104, 105, 111, 123, 123, 124, 125, 128, 137, 142, 142, 144, 152, 152, 182, 183, 183, 190, 210, 214, 214, 214, 229, 238, 248, 255, 257, 294, 297, 297, 323, 323, 325, 330, 333, 340, 350, 384, 393, 403, 426, 426, 454, 500, 503, 505, 505, 508, 515, 517, 517, 522, 547, 588, 606, 748, 748, 764, 799, 799, 802, 812, 841, 846, 856, 875, 881], "ζ = 1/3*": [-35, 32, 40, 44, 48, 57, 58, 60, 62, 76, 78, 82, 87, 89, 90, 93, 99, 101, 104, 106, 114, 115, 117, 121, 127, 127, 133, 138, 141, 148, 149, 155, 172, 176, 182, 200, 212, 216, 221, 229, 236, 243, 246, 254, 294, 302, 306, 313, 318, 328, 332, 343, 348, 360, 391, 393, 404, 409, 420, 436, 494, 501, 501, 507, 507, 510, 515, 519, 541, 584, 590, 598, 749, 754, 777, 779, 779, 791, 819, 849, 850, 859, 875, 876], "ζ = 1/2": [-37, 33, 48, 53, 54, 55, 60, 61, 73, 78, 79, 88, 88, 90, 91, 97, 97, 97, 97, 111, 115, 116, 123, 125, 126, 130, 132, 133, 134, 141, 149, 153, 163, 172, 177, 193, 212, 220, 220, 228, 230, 241, 245, 266, 293, 306, 306, 311, 313, 325, 335, 347, 349, 363, 390, 393, 398, 403, 416, 430, 496, 501, 504, 505, 506, 510, 515, 521, 547, 587, 597, 600, 747, 763, 772, 776, 776, 797, 815, 845, 852, 863, 874, 876]}, "(0, 0, ζ)": {"ζ = 0": [-106, 0, 0, 0, 58, 58, 59, 59, 70, 72, 72, 75, 75, 82, 99, 101, 101, 105, 111, 111, 121, 123, 123, 125, 125, 128, 137, 142, 142, 144, 152, 152, 182, 183, 183, 210, 214, 214, 214, 229, 238, 248, 248, 257, 297, 297, 323, 323, 325, 330, 330, 340, 340, 354, 384, 393, 403, 403, 426, 426, 500, 500, 505, 505, 508, 508, 517, 517, 547, 588, 606, 645, 748, 748, 764, 764, 799, 799, 812, 812, 846, 867, 875, 881], "ζ = 3/4*": [-60, -24, 22, 22, 56, 56, 63, 63, 70, 70, 70, 84, 84, 87, 98, 99, 99, 99, 111, 111, 112, 115, 118, 118, 126, 126, 131, 131, 136, 149, 149, 158, 174, 174, 177, 195, 215, 220, 220, 227, 239, 239, 240, 281, 300, 307, 307, 313, 313, 325, 325, 342, 353, 353, 393, 394, 403, 403, 425, 425, 497, 497, 504, 504, 510, 510, 516, 516, 538, 580, 609, 637, 749, 749, 761, 761, 799, 799, 824, 824, 850, 866, 875, 878], "ζ = 3/2": [49, 49, 52, 52, 52, 52, 74, 74, 74, 74, 89, 89, 89, 89, 90, 90, 100, 100, 118, 118, 118, 118, 124, 124, 124, 124, 124, 124, 129, 129, 142, 142, 142, 142, 162, 162, 222, 222, 232, 232, 232, 232, 270, 270, 309, 309, 309, 309, 315, 315, 342, 342, 342, 342, 396, 396, 414, 414, 414, 414, 501, 501, 501, 501, 513, 513, 513, 513, 555, 555, 618, 618, 753, 753, 753, 753, 820, 820, 820, 820, 856, 856, 874, 874]}}, "density_of_states": {"bin_width_cm-1": 50, "percent_of_modes": [4, 16, 15, 7, 9, 2, 10, 4, 5, 2, 8, 3, 1, 0, 1, 6, 3, 5], "percent_imaginary": 1.1}, "mean_frequency_cm-1": null, "zero_point_energy_meV_per_atom": null, "vibrational_entropy_J_per_K_mol_atoms": null, "isochoric_heat_capacity_J_per_K_mol_atoms": null}, "ground_state": {"method": "r²SCAN", "program": "our DFT code", "energy_above_hull_meV_per_atom": 70, "magnetic_order": "none"}, "notes_on_the_results": {"notes": ["There are imaginary modes at 2 of the 4 wavevectors that were calculated. The lowest calculated mode is 106i cm⁻¹ at Γ. It has 100% of its kinetic energy on O, and moves the atoms mostly perpendicular to c. O moves furthest. So the crystal would distort at 0 K, unless zero-point motion prevents it. Heat can make such a structure stable, which harmonic phonons can't show.", "The optical frequencies at Γ are without the shift of the longitudinal modes, which takes none above the highest.", "The sums over the modes don't count as values, since they need every mode to be real. With every imaginary mode, which is 1.1% of all, taken as a real one of the same size, the sums over the zone give a mean frequency of 327 cm⁻¹, a zero-point energy of 60.8 meV per atom, and at 298 K an entropy of 25.7 and a heat capacity of 19.6 J/(K·mol of atoms). The lowest gap in the spectrum runs from 282 to 293 cm⁻¹."]}, "run_times": {"this_property": ["Our DFT code, r²SCAN single point (28 atoms, 32 k-points): 18 s on 4 vCPUs (AMD EPYC).", "Our DFT code, r²SCAN single point, 68 runs: from 12 s (28 atoms, 32 k-points) to 34 s (56 atoms, 16 k-points) on 16 vCPUs (AMD EPYC), summing to 26 min.", "Our DFT code, r²SCAN DFPT permittivity and Born charges with their ground state (28 atoms, 32 k-points, further k-points of its own for the field's response): 20 s on 16 vCPUs (AMD EPYC).", "phonopy, phonon spectrum and thermal properties from given force constants (28 atoms): 5 s on 4 vCPUs (AMD EPYC).", "phonopy, phonon density of states from given force constants (28 atoms): 3 s on 4 vCPUs (AMD EPYC).", "phonopy, phonon dispersion from given force constants (28 atoms): 2 s on 4 vCPUs (AMD EPYC).", "Together these used 7.0 vCPU-hours."]}}